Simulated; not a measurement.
{"formula": "Y2PdGa", "space_group": "P4/mmm", "property": "orbital make-up of the electronic states", "method": {"name": "r²SCAN, with Löwdin's projections of the states", "program": "our DFT code", "known_error": "In our tests on 61 crystals, our DFT code and VASP agreed within 0.05 eV on a centre and 1 point on a share nine times in ten, but another choice of orbitals often changes a share by 10 to 60% of itself, and typically moves a centre by 0.1 eV, or by 0.3 for an early metal's d and 0.7 for a metal's p."}, "notes": ["Our DFT code projects the states on free atoms' orbitals, made orthogonal by Löwdin's method, and our own script averages over energy, so counts and shares are approximate.", "A shell's centre is the mean energy of the middle 80% of its filled states, over all its element's atoms, and its marks are the means around their 10% and 90% points. Its count includes its share of the bonds, so a formally empty shell has one too.", "Energies are from the Fermi level, and states are counted down to −12 eV, or −17 for Y 4d, Ga 4s and Ga 4p. A shell may have gaps between its marks, so its centre is a mean and needn't be a level. Weight in a distant band can pull a mark far out, and the centre too.", "Densities of states are of both spins, and are converged to about 5%, except beside narrow peaks and in dips. Those at the Fermi level are averaged over about 0.1 eV, so beside a steep edge they take in its tail.", "The rest of the states lies in shells that aren't named, such as most elements' outer s, or in no orbital, as between the atoms. Most metals' empty p shells aren't projected on, so their neighbours' counts and shares take in part of that weight.", "The d shell of Y is wide enough to take in part of the neighbours' states, so its weight in the filled states and at the Fermi level can be too high."], "values": {"filled_shells": {"Y 4d": {"electrons_per_atom": 2.0, "centre_eV": -2.23, "lower_mark_eV": -5.1, "upper_mark_eV": -0.4}, "Pd 4d": {"electrons_per_atom": 9.3, "centre_eV": -3.37, "lower_mark_eV": -3.9, "upper_mark_eV": -2.4}, "Ga 4s": {"electrons_per_atom": 1.2, "centre_eV": -6.37, "lower_mark_eV": -7.7, "upper_mark_eV": -3.3}, "Ga 4p": {"electrons_per_atom": 2.3, "centre_eV": -2.02, "lower_mark_eV": -4.7, "upper_mark_eV": -0.5}}, "states_at_the_fermi_level_per_eV_per_atom": 0.54, "mean_states_per_eV_per_atom_in_ranges_from_the_fermi_level": {"−1.5 to 0 eV": 0.52, "−0.3 to 0 eV": 0.51, "0 to 0.3 eV": 0.52, "0 to 1.5 eV": 0.74}, "shares_at_the_fermi_level_percent": {"Y 4d": 56, "Ga 4p": 23, "Pd 4d": 10, "Ga 4s": 1, "the rest": 10}, "states_at_the_fermi_level_per_eV_per_atom_of_its_element": {"Y 4d": 0.61, "Pd 4d": 0.21, "Ga 4s": 0.031, "Ga 4p": 0.5}}, "structure": {"cell": {"a": 3.526, "c": 7.124}, "sites": [["Y", "2g", 0, 0, 0.2423], ["Pd", "1c", 0.5, 0.5, 0], ["Ga", "1d", 0.5, 0.5, 0.5]], "relaxed_in": "r²SCAN", "starting_structure": "a calculated one from the Alexandria database"}, "ground_state": {"method": "r²SCAN", "program": "our DFT code", "energy_above_hull_meV_per_atom": 71, "magnetic_order": "none"}, "notes_on_the_results": {"notes": ["Within 1.5 eV of the Fermi level the density of states, per eV and atom and averaged over about 0.1 eV, is highest (1.25) at the upper end of that range. Within 1.5 eV of the Fermi level it is lowest (0.39) at −1.20 eV.", "The remaining notes are on the crystal's structure and ground state.", "Another structure of this formula, one from Alexandria in space group P2_1/m, lies 25 meV per atom below the crystal."]}, "run_times": {"this_property": ["Our DFT code, r²SCAN single point with density of states (4 atoms, 500 k-points, 3,249-point k-mesh for the density of states): 16 s on 4 vCPUs (Intel Xeon)."]}}